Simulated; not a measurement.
{"material": "RhGa on Si(110)", "family": "metallic compounds on silicon and germanium", "design": {"semiconductor": "Si", "face": "(110)", "contact": "RhGa"}, "name": "RhGa on Si(110)", "semiconductor": "Si", "semiconductor_face": "(110)", "contact": "RhGa", "contact_structure": "relaxed from COD 1540930", "contact_space_group": "Pm-3m", "spin": "none, so any magnetic order is left out", "terminating_element": null, "segregated_element": null, "method": "Periodic cells of alternating semiconductor and contact, each with two interfaces and its own orientation of the contact, which takes the strain. The learned potential PET-MAD chose each cell's endings and arrangement. Our DFT code then relaxed all but the semiconductor's middle in r²SCAN (PAW, 480 eV). A barrier joins r²SCAN's Fermi level to the bulk's HSE06 band edges through the electrostatic potential in that middle, with spin–orbit coupling in the valence edge. It and the interface energy are means of the cell's two interfaces. The interface energy is against the bulk semiconductor and the strained contact, whose strain energy is the learned potential's, at the chemical potentials given, and against the pure element for any added atoms. A relaxation has settled once its forces are under 0.12 eV/Å and the next step promises under 0.03 eV, or once they are under 0.35 eV/Å and two steps have gained under 0.03 eV.", "check_against_measurements": {"summary": "This method failed its comparison with measurements on such contacts. Against published barriers of 12 compound contacts on Si and Ge, half of them sputtered nitrides and most with one reading, it was 0.30 eV off (root mean square). The difference between two contacts was 0.36 eV off, which is worse than the 0.26 eV of predicting none, and had the right sign in only 7 of 18 pairs that differ by 0.2 eV or more. Three of the nitrides, including the worst miss, had an amorphous layer at the interface, which the calculation lacks, but it fails without them too. SiGe and interface energies are unchecked. So these values are this method's, and aren't known to be a real contact's.", "properties": {}}, "notes": ["every interface is clean and at 0 K; the search lets the outer 3 to 4 Å of each crystal mix, which for a reactive metal can take up most or all of the contact, as that may be only 11 Å thick", "the search is short and can miss the lowest arrangement, and the barriers have no image lowering or band bending", "the k-mesh is shifted to leave out the zone's centre, so states at a band's very edge aren't sampled; a negative barrier means that the Fermi level lies in the band, and its size is rough", "VASP supplied the band edges' small steps from the k-mesh to the true extrema, and the spin–orbit shift"], "electron_barrier_eV": 0.66, "hole_barrier_eV": 0.46, "hse06_band_gap_eV": 1.12, "interface_energy_J_per_m2": 0.15, "values_are": "means over the cells", "cells_without_a_result": 0, "barrier_standard_error_eV": 0.08, "barrier_standard_error_is": "from the 0.14 eV by which such a contact's cells usually scatter", "chemical_potentials_against_the_elements_eV": {"Si": 0.0, "Rh": -0.73, "Ga": -0.73}, "cells": [{"contact_face": "(100)", "contact_strains_percent": [4.6, -1.4], "area_angstrom2": 83.7, "formula": "Ga36Rh45Si104", "electron_barrier_eV": 0.68, "hole_barrier_eV": 0.44, "interface_energy_J_per_m2": 0.06, "k_mesh": [4, 4, 1], "largest_force_eV_per_angstrom": 0.036, "relaxation_settled": true, "thickest_mixed_layer_angstrom": 0.0, "contact_atoms": 81, "contact_atoms_over_3.6_angstrom_from_the_semiconductors": 45, "structure_from_the_learned_potential": {"lattice_angstrom": [[7.693, 5.44, 0.0], [-7.693, 5.44, 0.0], [-1.302, 3.621, 38.184]], "species": ["Rh", "Rh", "Rh", "Rh", "Rh", "Rh", "Rh", "Rh", "Rh", "Ga", "Ga", "Ga", "Ga", "Ga", "Ga", "Ga", "Ga", "Ga", "Rh", "Rh", "Rh", "Rh", "Rh", "Rh", "Rh", "Rh", "Rh", "Si", "Si", "Si", "Si", "Si", "Si", "Si", "Si", "Si", "Si", "Si", "Si", "Si", "Si", "Si", "Si", "Si", "Si", "Si", "Si", "Si", "Si", "Si", "Si", "Si", "Si", "Si", "Si", "Si", "Si", "Si", "Si", "Si", "Si", "Si", "Si", "Si", "Si", "Si", "Si", "Si", "Si", "Si", "Si", "Si", "Si", "Si", "Si", "Si", "Si", "Si", "Si", "Si", "Si", "Si", "Si", "Si", "Si", "Si", "Si", "Si", "Si", "Si", "Si", "Si", "Si", "Si", "Si", "Si", "Si", "Si", "Si", "Si", "Si", "Si", "Si", "Si", "Si", "Si", "Si", "Si", "Si", "Si", "Si", "Si", "Si", "Si", "Si", "Si", "Si", "Si", "Si", "Si", "Si", "Si", "Si", "Si", "Si", "Si", "Si", "Si", "Si", "Si", "Si", "Rh", "Rh", "Rh", "Rh", "Rh", "Rh", "Rh", "Rh", "Rh", "Ga", "Ga", "Ga", "Ga", "Ga", "Ga", "Ga", "Ga", "Ga", "Rh", "Rh", "Rh", "Rh", "Rh", "Rh", "Rh", "Rh", "Rh", "Ga", "Ga", "Ga", "Ga", "Ga", "Ga", "Ga", "Ga", "Ga", "Rh", "Rh", "Rh", "Rh", "Rh", "Rh", "Rh", "Rh", "Rh", "Ga", "Ga", "Ga", "Ga", "Ga", "Ga", "Ga", "Ga", "Ga"], "cartesian_positions_angstrom": [[-0.953, 6.12, -16.231], [-0.101, 1.892, -16.173], [-3.515, 7.922, -16.144], [5.881, 4.917, -16.168], [1.599, 4.324, -16.157], [-5.206, 5.503, -16.136], [3.294, 6.738, -16.135], [0.767, 8.53, -16.125], [-2.684, 3.716, -16.118], [-1.43, 8.244, -14.74], [-0.48, 4.006, -14.737], [2.029, 2.207, -14.73], [3.751, 4.601, -14.727], [0.273, 10.671, -14.72], [-2.183, 1.578, -14.718], [2.892, 8.844, -14.525], [1.243, 6.457, -14.521], [-3.155, 5.79, -14.517], [-0.958, 6.132, -13.369], [-5.439, 5.61, -13.176], [3.526, 6.641, -13.178], [-3.573, 8.055, -13.123], [1.654, 4.191, -13.12], [0.536, 8.633, -13.109], [-2.439, 3.62, -13.101], [-0.09, 1.896, -13.036], [5.867, 4.899, -13.021], [-1.482, 7.935, -11.88], [-0.427, 4.333, -11.878], [-2.175, 1.651, -11.839], [0.263, 10.597, -11.838], [2.072, 2.186, -11.82], [3.706, 4.625, -11.819], [2.218, 7.9, -11.577], [-4.122, 4.36, -11.576], [-1.837, 6.912, -9.708], [-0.074, 5.349, -9.705], [1.888, 6.693, -9.601], [-3.798, 5.562, -9.597], [1.982, 1.49, -9.557], [3.8, 5.325, -9.558], [5.71, 6.7, -9.554], [0.076, 0.112, -9.554], [1.932, 8.142, -7.729], [-3.844, 4.111, -7.724], [-1.883, 8.169, -7.714], [-0.028, 4.086, -7.714], [-1.95, 2.732, -7.717], [0.039, 9.521, -7.715], [1.918, 2.772, -7.631], [3.864, 4.042, -7.633], [1.929, 6.81, -5.78], [-1.913, 6.804, -5.783], [-1.921, 1.37, -5.782], [1.921, 1.352, -5.758], [-3.843, 5.441, -5.775], [0.0, -0.001, -5.778], [0.001, 5.443, -5.78], [3.854, 5.453, -5.756], [-3.846, 4.08, -3.846], [0.0, 9.519, -3.846], [0.0, 4.08, -3.846], [3.846, 4.08, -3.846], [-1.923, 8.159, -3.846], [1.923, 2.72, -3.846], [1.923, 8.159, -3.846], [-1.923, 2.72, -3.846], [-1.923, 6.8, -1.923], [1.923, 1.36, -1.923], [1.923, 6.8, -1.923], [-1.923, 1.36, -1.923], [-7.693, 5.44, -1.923], [3.846, 5.44, -1.923], [-3.846, 5.44, -1.923], [0.0, 5.44, -1.923], [0.0, 9.519, 0.0], [3.846, 4.08, 0.0], [-3.846, 4.08, 0.0], [0.0, 4.08, 0.0], [1.923, 2.72, 0.0], [-1.923, 2.72, 0.0], [-1.923, 8.159, 0.0], [1.923, 8.159, 0.0], [1.923, 1.36, 1.923], [-1.923, 1.36, 1.923], [-1.923, 6.8, 1.923], [1.923, 6.8, 1.923], [3.846, 5.44, 1.923], [0.0, 5.44, 1.923], [-7.693, 5.44, 1.923], [-3.846, 5.44, 1.923], [3.846, 4.08, 3.846], [0.0, 4.08, 3.846], [0.0, 9.519, 3.846], [-3.846, 4.08, 3.846], [-1.923, 2.72, 3.846], [1.923, 8.159, 3.846], [1.923, 2.72, 3.846], [-1.923, 8.159, 3.846], [-1.925, 1.363, 5.777], [1.925, 6.798, 5.78], [1.92, 1.364, 5.779], [-1.932, 6.787, 5.756], [-0.004, 5.434, 5.777], [-3.851, 5.432, 5.78], [3.839, 5.438, 5.781], [0.002, 0.008, 5.757], [0.004, 9.47, 7.63], [-1.941, 8.2, 7.631], [-3.82, 4.069, 7.713], [1.885, 2.721, 7.715], [3.806, 4.073, 7.712], [1.95, 8.157, 7.712], [-0.009, 4.1, 7.724], [-1.926, 2.691, 7.728], [-3.787, 5.537, 9.55], [-5.844, 6.686, 9.55], [-0.06, 10.75, 9.556], [-1.877, 6.912, 9.554], [0.035, 5.543, 9.6], [5.721, 6.678, 9.598], [3.76, 5.332, 9.704], [1.996, 6.892, 9.701], [-0.293, 4.341, 11.581], [-1.649, 2.437, 11.58], [-1.788, 7.611, 11.813], [-0.149, 10.05, 11.816], [-3.6, 5.145, 11.834], [1.663, 1.639, 11.834], [2.349, 7.914, 11.872], [3.406, 4.311, 11.875], [-5.684, 4.894, 13.033], [-3.948, 7.329, 13.033], [1.393, 3.605, 13.104], [-3.335, 3.181, 13.103], [5.491, 4.179, 13.119], [0.262, 8.043, 13.122], [-1.61, 5.599, 13.176], [-0.331, 1.187, 13.175], [2.872, 6.116, 13.367], [5.076, 6.447, 14.51], [0.674, 5.776, 14.515], [-0.97, 3.393, 14.52], [1.648, 1.568, 14.719], [-3.59, 5.22, 14.72], [-0.109, 10.03, 14.727], [-1.831, 7.635, 14.727], [3.35, 3.996, 14.738], [2.399, 8.233, 14.739], [-3.093, 3.08, 16.117], [1.146, 3.707, 16.123], [-0.571, 1.292, 16.134], [-1.376, 5.496, 16.133], [5.431, 4.314, 16.141], [-5.676, 4.906, 16.171], [0.316, 7.912, 16.157], [-3.966, 7.321, 16.169], [2.869, 6.116, 16.229], [2.462, 8.224, 17.638], [-3.518, 5.194, 17.625], [-1.821, 7.617, 17.622], [5.004, 6.427, 17.6], [-0.972, 3.396, 17.597], [0.742, 5.804, 17.609], [-0.125, 10.049, 17.625], [1.57, 1.596, 17.626], [3.285, 4.009, 17.634], [-3.104, 3.094, 19.088], [-1.399, 5.508, 19.086], [0.307, 7.929, 19.091], [-0.549, 1.284, 19.088], [1.163, 3.694, 19.093], [2.871, 6.117, 19.133], [-5.68, 4.91, 19.095], [-3.975, 7.324, 19.094], [5.436, 4.301, 19.047], [2.438, 8.241, 20.559], [-3.558, 5.225, 20.557], [-1.845, 7.634, 20.544], [5.024, 6.409, 20.547], [-0.954, 3.383, 20.556], [0.741, 5.809, 20.556], [-0.125, 10.054, 20.573], [1.588, 1.582, 20.585], [3.305, 3.991, 20.581]]}, "structure_relaxed_in_r2scan": {"lattice_angstrom": [[7.693, 5.44, 0.0], [-7.693, 5.44, 0.0], [-1.3, 3.614, 38.148]], "species": ["Rh", "Rh", "Rh", "Rh", "Rh", "Rh", "Rh", "Rh", "Rh", "Ga", "Ga", "Ga", "Ga", "Ga", "Ga", "Ga", "Ga", "Ga", "Rh", "Rh", "Rh", "Rh", "Rh", "Rh", "Rh", "Rh", "Rh", "Si", "Si", "Si", "Si", "Si", "Si", "Si", "Si", "Si", "Si", "Si", "Si", "Si", "Si", "Si", "Si", "Si", "Si", "Si", "Si", "Si", "Si", "Si", "Si", "Si", "Si", "Si", "Si", "Si", "Si", "Si", "Si", "Si", "Si", "Si", "Si", "Si", "Si", "Si", "Si", "Si", "Si", "Si", "Si", "Si", "Si", "Si", "Si", "Si", "Si", "Si", "Si", "Si", "Si", "Si", "Si", "Si", "Si", "Si", "Si", "Si", "Si", "Si", "Si", "Si", "Si", "Si", "Si", "Si", "Si", "Si", "Si", "Si", "Si", "Si", "Si", "Si", "Si", "Si", "Si", "Si", "Si", "Si", "Si", "Si", "Si", "Si", "Si", "Si", "Si", "Si", "Si", "Si", "Si", "Si", "Si", "Si", "Si", "Si", "Si", "Si", "Si", "Si", "Si", "Rh", "Rh", "Rh", "Rh", "Rh", "Rh", "Rh", "Rh", "Rh", "Ga", "Ga", "Ga", "Ga", "Ga", "Ga", "Ga", "Ga", "Ga", "Rh", "Rh", "Rh", "Rh", "Rh", "Rh", "Rh", "Rh", "Rh", "Ga", "Ga", "Ga", "Ga", "Ga", "Ga", "Ga", "Ga", "Ga", "Rh", "Rh", "Rh", "Rh", "Rh", "Rh", "Rh", "Rh", "Rh", "Ga", "Ga", "Ga", "Ga", "Ga", "Ga", "Ga", "Ga", "Ga"], "cartesian_positions_angstrom": [[-0.956, 6.127, -16.214], [-0.094, 1.896, -16.151], [-3.516, 7.912, -16.119], [5.88, 4.91, -16.151], [1.605, 4.332, -16.141], [-5.225, 5.519, -16.123], [3.306, 6.737, -16.121], [0.77, 8.534, -16.087], [-2.686, 3.717, -16.085], [-1.435, 8.237, -14.717], [-0.476, 4.016, -14.723], [2.026, 2.218, -14.708], [3.755, 4.593, -14.71], [0.265, 10.675, -14.699], [-2.176, 1.577, -14.701], [2.891, 8.845, -14.456], [1.254, 6.463, -14.493], [-3.164, 5.78, -14.484], [-0.95, 6.127, -13.337], [-5.469, 5.635, -13.168], [3.561, 6.614, -13.168], [-3.574, 8.048, -13.11], [1.66, 4.2, -13.119], [0.515, 8.634, -13.106], [-2.421, 3.616, -13.104], [-0.09, 1.904, -13.019], [5.872, 4.897, -13.02], [-1.486, 7.949, -11.87], [-0.427, 4.299, -11.872], [-2.174, 1.669, -11.824], [0.262, 10.578, -11.825], [2.058, 2.2, -11.809], [3.718, 4.61, -11.81], [2.228, 7.888, -11.598], [-4.136, 4.359, -11.596], [-1.834, 6.921, -9.71], [-0.078, 5.328, -9.711], [1.88, 6.682, -9.619], [-3.792, 5.566, -9.617], [1.982, 1.492, -9.552], [3.796, 5.314, -9.552], [5.707, 6.701, -9.54], [0.073, 0.102, -9.539], [1.933, 8.135, -7.741], [-3.847, 4.112, -7.74], [-1.883, 8.163, -7.708], [-0.033, 4.083, -7.71], [-1.954, 2.733, -7.706], [0.039, 9.512, -7.704], [1.914, 2.772, -7.624], [3.862, 4.034, -7.625], [1.93, 6.808, -5.784], [-1.916, 6.8, -5.78], [-1.921, 1.368, -5.778], [1.916, 1.349, -5.757], [-3.847, 5.436, -5.782], [0.0, -0.004, -5.776], [-0.0, 5.442, -5.779], [3.857, 5.453, -5.756], [-3.846, 4.08, -3.846], [0.0, 9.519, -3.846], [0.0, 4.08, -3.846], [3.846, 4.08, -3.846], [-1.923, 8.159, -3.846], [1.923, 2.72, -3.846], [1.923, 8.159, -3.846], [-1.923, 2.72, -3.846], [-1.923, 6.8, -1.923], [1.923, 1.36, -1.923], [1.923, 6.8, -1.923], [-1.923, 1.36, -1.923], [-7.693, 5.44, -1.923], [3.846, 5.44, -1.923], [-3.846, 5.44, -1.923], [0.0, 5.44, -1.923], [0.0, 9.519, 0.0], [3.846, 4.08, 0.0], [-3.846, 4.08, 0.0], [0.0, 4.08, 0.0], [1.923, 2.72, 0.0], [-1.923, 2.72, 0.0], [-1.923, 8.159, 0.0], [1.923, 8.159, 0.0], [1.923, 1.36, 1.923], [-1.923, 1.36, 1.923], [-1.923, 6.8, 1.923], [1.923, 6.8, 1.923], [3.846, 5.44, 1.923], [0.0, 5.44, 1.923], [-7.693, 5.44, 1.923], [-3.846, 5.44, 1.923], [3.846, 4.08, 3.846], [0.0, 4.08, 3.846], [0.0, 9.519, 3.846], [-3.846, 4.08, 3.846], [-1.923, 2.72, 3.846], [1.923, 8.159, 3.846], [1.923, 2.72, 3.846], [-1.923, 8.159, 3.846], [-1.921, 1.367, 5.784], [1.925, 6.798, 5.78], [1.922, 1.365, 5.778], [-1.935, 6.787, 5.757], [-0.006, 5.434, 5.782], [-3.85, 5.433, 5.778], [3.841, 5.441, 5.779], [0.006, 0.012, 5.756], [0.009, 9.47, 7.625], [-1.94, 8.208, 7.625], [-3.815, 4.069, 7.706], [1.884, 2.73, 7.705], [3.805, 4.08, 7.709], [1.956, 8.16, 7.71], [-0.008, 4.109, 7.741], [-1.92, 2.692, 7.742], [-3.784, 5.54, 9.541], [-5.844, 6.699, 9.54], [-0.06, 10.748, 9.554], [-1.874, 6.928, 9.553], [0.043, 5.56, 9.62], [5.716, 6.676, 9.618], [3.757, 5.322, 9.71], [2.001, 6.914, 9.711], [-0.306, 4.354, 11.598], [-1.636, 2.443, 11.597], [-1.799, 7.63, 11.812], [-0.139, 10.041, 11.811], [-3.599, 5.133, 11.826], [1.659, 1.662, 11.827], [2.347, 7.942, 11.874], [3.406, 4.295, 11.872], [-5.683, 4.896, 13.02], [-3.951, 7.341, 13.021], [1.405, 3.607, 13.107], [-3.351, 3.186, 13.105], [5.493, 4.192, 13.114], [0.26, 8.041, 13.121], [-1.639, 5.626, 13.17], [-0.303, 1.166, 13.169], [2.871, 6.115, 13.34], [5.084, 6.461, 14.487], [0.666, 5.777, 14.496], [-0.971, 3.396, 14.46], [1.654, 1.567, 14.702], [-3.597, 5.225, 14.704], [-0.107, 10.023, 14.711], [-1.836, 7.647, 14.713], [3.354, 4.004, 14.72], [2.396, 8.225, 14.726], [-3.089, 3.084, 16.089], [1.148, 3.707, 16.092], [-0.55, 1.283, 16.127], [-1.389, 5.505, 16.125], [5.434, 4.328, 16.123], [-5.68, 4.906, 16.154], [0.314, 7.909, 16.144], [-3.962, 7.332, 16.155], [2.872, 6.114, 16.218], [2.464, 8.223, 17.622], [-3.523, 5.198, 17.609], [-1.824, 7.626, 17.608], [5.01, 6.431, 17.579], [-0.97, 3.392, 17.566], [0.739, 5.803, 17.586], [-0.123, 10.043, 17.615], [1.575, 1.597, 17.615], [3.283, 4.009, 17.623], [-3.099, 3.093, 19.061], [-1.401, 5.512, 19.068], [0.309, 7.929, 19.077], [-0.54, 1.276, 19.085], [1.158, 3.702, 19.069], [2.877, 6.114, 19.122], [-5.674, 4.906, 19.085], [-3.976, 7.324, 19.093], [5.434, 4.304, 19.032], [2.442, 8.231, 20.546], [-3.552, 5.22, 20.545], [-1.846, 7.634, 20.532], [5.028, 6.408, 20.531], [-0.957, 3.38, 20.538], [0.742, 5.814, 20.538], [-0.121, 10.053, 20.568], [1.588, 1.585, 20.588], [3.3, 3.986, 20.574]]}}, {"contact_face": "(100)", "contact_strains_percent": [1.3, -4.5], "area_angstrom2": 104.6, "formula": "Ga48Rh60Si130", "electron_barrier_eV": 0.6, "hole_barrier_eV": 0.52, "interface_energy_J_per_m2": 0.21, "rough_electron_barriers_at_the_semiconductors_upper_and_lower_faces_from_the_field_in_its_middle_eV": [0.66, 0.54], "k_mesh": [4, 2, 1], "largest_force_eV_per_angstrom": 0.068, "relaxation_settled": true, "thickest_mixed_layer_angstrom": 0.8, "contact_atoms": 108, "contact_atoms_over_3.6_angstrom_from_the_semiconductors": 64, "structure_from_the_learned_potential": {"lattice_angstrom": [[-7.693, 5.44, 0.0], [-3.846, -10.879, 0.0], [-3.179, -2.453, 38.771]], "species": ["Rh", "Rh", "Rh", "Rh", "Rh", "Rh", "Rh", "Rh", "Rh", "Rh", "Rh", "Rh", "Ga", "Ga", "Ga", "Ga", "Ga", "Ga", "Ga", "Ga", "Ga", "Ga", "Ga", "Ga", "Rh", "Rh", "Rh", "Rh", "Rh", "Rh", "Rh", "Rh", "Rh", "Rh", "Si", "Si", "Si", "Rh", "Si", "Si", "Si", "Si", "Si", "Rh", "Si", "Si", "Si", "Si", "Si", "Si", "Si", "Si", "Si", "Si", "Si", "Si", "Si", "Si", "Si", "Si", "Si", "Si", "Si", "Si", "Si", "Si", "Si", "Si", "Si", "Si", "Si", "Si", "Si", "Si", "Si", "Si", "Si", "Si", "Si", "Si", "Si", "Si", "Si", "Si", "Si", "Si", "Si", "Si", "Si", "Si", "Si", "Si", "Si", "Si", "Si", "Si", "Si", "Si", "Si", "Si", "Si", "Si", "Si", "Si", "Si", "Si", "Si", "Si", "Si", "Si", "Si", "Si", "Si", "Si", "Si", "Si", "Si", "Si", "Si", "Si", "Si", "Si", "Si", "Si", "Si", "Si", "Si", "Si", "Si", "Si", "Si", "Si", "Si", "Si", "Si", "Si", "Si", "Si", "Si", "Si", "Si", "Si", "Si", "Si", "Si", "Si", "Si", "Si", "Si", "Si", "Si", "Si", "Si", "Si", "Si", "Si", "Si", "Si", "Si", "Si", "Si", "Si", "Si", "Si", "Si", "Rh", "Rh", "Si", "Rh", "Rh", "Rh", "Rh", "Rh", "Rh", "Rh", "Rh", "Rh", "Rh", "Ga", "Ga", "Ga", "Ga", "Ga", "Ga", "Ga", "Ga", "Ga", "Ga", "Ga", "Ga", "Rh", "Rh", "Rh", "Rh", "Rh", "Rh", "Rh", "Rh", "Rh", "Rh", "Rh", "Rh", "Ga", "Ga", "Ga", "Ga", "Ga", "Ga", "Ga", "Ga", "Ga", "Ga", "Ga", "Ga", "Rh", "Rh", "Rh", "Rh", "Rh", "Rh", "Rh", "Rh", "Rh", "Rh", "Rh", "Rh", "Ga", "Ga", "Ga", "Ga", "Ga", "Ga", "Ga", "Ga", "Ga", "Ga", "Ga", "Ga"], "cartesian_positions_angstrom": [[-3.522, -1.435, -16.464], [-5.485, 2.224, -16.463], [-6.427, -0.529, -16.411], [-2.63, 1.324, -16.405], [-8.385, -5.942, -16.386], [-9.346, 0.397, -16.39], [-10.321, -2.293, -16.365], [-11.266, -5.019, -16.333], [-8.326, 3.105, -16.361], [-7.435, -3.219, -16.333], [-4.534, -4.126, -16.282], [-5.498, -6.829, -16.287], [-4.544, 0.356, -14.939], [-1.624, -0.58, -14.914], [-7.348, 1.293, -14.89], [-9.383, -4.051, -14.852], [-8.432, -1.423, -14.83], [-2.566, -3.158, -14.82], [-4.54, -8.588, -14.793], [-5.396, -2.294, -14.791], [-7.532, -7.77, -14.773], [-3.578, -5.962, -14.752], [-6.371, 3.95, -14.751], [-6.463, -4.988, -14.722], [-2.586, 1.14, -13.46], [-6.496, -0.532, -13.374], [-8.473, -5.804, -13.344], [-9.313, 0.4, -13.244], [-11.236, -4.925, -13.239], [-4.359, -4.03, -13.188], [-8.223, 3.066, -13.178], [-7.415, -3.15, -13.138], [-5.763, -6.849, -13.072], [-2.924, -7.601, -12.756], [-4.74, 0.934, -12.439], [-1.861, -0.678, -12.184], [-7.288, 1.19, -12.026], [-4.118, -1.234, -11.911], [-9.304, -3.99, -11.912], [-8.376, -1.344, -11.823], [-2.52, -3.151, -11.822], [-4.953, -8.703, -11.818], [-4.034, -5.866, -11.745], [-5.678, 2.885, -11.683], [-5.722, -2.894, -11.548], [-7.51, -6.766, -11.457], [-7.308, 4.497, -11.374], [-3.874, -0.057, -9.843], [-5.729, 1.476, -9.788], [-7.813, -0.03, -9.794], [-5.726, -9.496, -9.669], [-1.987, -4.004, -9.649], [-9.512, -4.225, -9.57], [-3.898, -5.33, -9.5], [-5.813, -4.001, -9.475], [-7.578, -5.527, -9.459], [-11.533, -5.395, -9.346], [-3.837, -1.291, -7.776], [-5.78, 2.663, -7.712], [-7.691, -1.274, -7.74], [-9.566, -2.692, -7.766], [-5.751, -8.195, -7.701], [-1.95, -2.693, -7.7], [-3.841, -6.83, -7.71], [-5.774, -2.614, -7.636], [-7.676, -6.883, -7.605], [-7.684, 4.019, -7.578], [-5.769, -4.064, -5.772], [-5.765, 1.341, -5.768], [-1.947, -4.069, -5.78], [-5.753, -9.535, -5.766], [-9.594, -4.054, -5.801], [-3.835, -0.004, -5.79], [-7.689, -5.438, -5.755], [0.025, 0.011, -5.733], [-3.853, -5.451, -5.782], [-7.712, 0.024, -5.775], [-3.846, -1.36, -3.846], [-7.693, -6.8, -3.846], [-7.693, 4.08, -3.846], [-3.846, -6.8, -3.846], [-7.693, -1.36, -3.846], [-5.77, -8.159, -3.846], [-5.77, -2.72, -3.846], [-9.616, -2.72, -3.846], [-1.923, -2.72, -3.846], [-5.77, 2.72, -3.846], [-5.77, -9.519, -1.923], [-5.77, -4.08, -1.923], [-9.616, -4.08, -1.923], [-1.923, -4.08, -1.923], [-5.77, 1.36, -1.923], [-3.846, -5.44, -1.923], [-3.846, 0.0, -1.923], [-7.693, 0.0, -1.923], [0.0, 0.0, -1.923], [-7.693, -5.44, -1.923], [-3.846, -6.8, 0.0], [-3.846, -1.36, 0.0], [-7.693, -1.36, 0.0], [-7.693, 4.08, 0.0], [-7.693, -6.8, 0.0], [-1.923, -2.72, 0.0], [-5.77, -8.159, 0.0], [-5.77, 2.72, 0.0], [-9.616, -2.72, 0.0], [-5.77, -2.72, 0.0], [-1.923, -4.08, 1.923], [-5.77, -9.519, 1.923], [-5.77, 1.36, 1.923], [-9.616, -4.08, 1.923], [-5.77, -4.08, 1.923], [0.0, 0.0, 1.923], [-3.846, -5.44, 1.923], [-7.693, -5.44, 1.923], [-7.693, 0.0, 1.923], [-3.846, 0.0, 1.923], [-7.693, 4.08, 3.846], [-3.846, -6.8, 3.846], [-7.693, -6.8, 3.846], [-7.693, -1.36, 3.846], [-3.846, -1.36, 3.846], [-9.616, -2.72, 3.846], [-1.923, -2.72, 3.846], [-5.77, -2.72, 3.846], [-5.77, 2.72, 3.846], [-5.77, -8.159, 3.846], [-9.622, -4.089, 5.795], [-1.908, -4.059, 5.79], [-5.752, -4.103, 5.769], [-5.776, 1.366, 5.762], [-5.808, -9.527, 5.744], [-7.693, -0.011, 5.764], [-0.026, 0.018, 5.771], [-3.868, -0.026, 5.792], [-7.696, -5.435, 5.797], [-3.816, -5.437, 5.746], [-7.671, -1.475, 7.609], [-5.805, 2.824, 7.611], [-3.822, -6.872, 7.595], [-5.806, -8.095, 7.596], [-3.873, -1.391, 7.742], [-1.909, -2.7, 7.742], [-7.722, 4.158, 7.735], [-5.754, -2.808, 7.734], [-7.713, -6.729, 7.781], [-9.609, -2.801, 7.781], [-5.86, 1.438, 9.447], [-7.617, -0.099, 9.45], [-3.844, -5.552, 9.483], [-5.786, -9.417, 9.484], [-3.893, 0.177, 9.499], [-1.889, -4.271, 9.498], [-3.923, -10.825, 9.7], [-5.71, -4.146, 9.698], [-9.63, -3.953, 9.914], [-7.692, -5.58, 9.914], [-5.877, 2.605, 11.482], [-7.603, -1.269, 11.486], [-3.488, -6.576, 11.556], [-6.145, -8.393, 11.557], [-3.97, -0.194, 11.788], [-1.81, -3.899, 11.786], [-5.02, -3.173, 11.783], [-0.761, -0.922, 11.785], [-7.937, -6.926, 11.983], [-9.394, -2.612, 11.987], [-8.661, -4.769, 12.145], [-2.894, -2.047, 12.788], [-7.707, 2.581, 13.0], [-5.767, -1.236, 13.001], [-2.016, 0.645, 13.154], [-3.77, -4.739, 13.153], [-8.665, -0.15, 13.261], [-4.816, 1.496, 13.264], [-4.813, -7.488, 13.259], [-6.795, -3.877, 13.282], [-10.528, -5.657, 13.281], [-2.813, -6.678, 14.636], [-6.817, -8.3, 14.638], [-5.829, -5.692, 14.637], [-3.8, -9.285, 14.639], [-5.688, 3.432, 14.656], [-7.791, -2.086, 14.658], [-6.74, 0.672, 14.648], [-4.804, -2.958, 14.718], [-0.98, -1.135, 14.719], [-3.839, -0.289, 14.739], [-1.947, -3.802, 14.738], [-8.664, -4.767, 14.781], [-7.71, 2.498, 16.219], [-5.773, -1.15, 16.221], [-4.822, -7.49, 16.22], [-2.896, -2.047, 16.263], [-3.852, -4.768, 16.241], [-1.939, 0.671, 16.242], [-8.656, -0.246, 16.25], [-4.831, 1.592, 16.259], [-6.764, -3.866, 16.272], [-10.565, -5.676, 16.284], [-7.689, -6.593, 16.327], [-9.648, -2.948, 16.327], [-3.873, -9.306, 17.779], [-8.664, -4.775, 17.829], [-5.763, -5.68, 17.771], [-0.971, -1.133, 17.786], [-5.785, 3.389, 17.801], [-6.736, -8.402, 17.79], [-1.927, -3.856, 17.782], [-6.741, 0.677, 17.76], [-3.863, -0.224, 17.787], [-2.906, -6.575, 17.784], [-7.696, -2.046, 17.784], [-4.814, -2.957, 17.778], [-10.598, -5.68, 19.339], [-7.707, -6.591, 19.39], [-4.824, -7.492, 19.305], [-7.706, 2.492, 19.325], [-4.828, 1.582, 19.33], [-1.946, 0.673, 19.316], [-8.664, -0.229, 19.276], [-5.772, -1.136, 19.318], [-2.898, -2.039, 19.344], [-9.635, -2.963, 19.358], [-6.727, -3.87, 19.285], [-3.851, -4.766, 19.318], [-3.869, -9.306, 20.86], [-8.665, -4.793, 20.871], [-5.762, -5.694, 20.844], [-0.981, -1.133, 20.871], [-5.781, 3.394, 20.909], [-6.764, -8.393, 20.883], [-1.936, -3.84, 20.856], [-6.731, 0.69, 20.854], [-3.87, -0.219, 20.883], [-2.9, -6.591, 20.84], [-7.695, -2.053, 20.814], [-4.795, -2.948, 20.852]]}, "structure_relaxed_in_r2scan": {"lattice_angstrom": [[-7.693, 5.44, 0.0], [-3.846, -10.879, 0.0], [-3.175, -2.463, 38.754]], "species": ["Rh", "Rh", "Rh", "Rh", "Rh", "Rh", "Rh", "Rh", "Rh", "Rh", "Rh", "Rh", "Ga", "Ga", "Ga", "Ga", "Ga", "Ga", "Ga", "Ga", "Ga", "Ga", "Ga", "Ga", "Rh", "Rh", "Rh", "Rh", "Rh", "Rh", "Rh", "Rh", "Rh", "Rh", "Si", "Si", "Si", "Rh", "Si", "Si", "Si", "Si", "Si", "Rh", "Si", "Si", "Si", "Si", "Si", "Si", "Si", "Si", "Si", "Si", "Si", "Si", "Si", "Si", "Si", "Si", "Si", "Si", "Si", "Si", "Si", "Si", "Si", "Si", "Si", "Si", "Si", "Si", "Si", "Si", "Si", "Si", "Si", "Si", "Si", "Si", "Si", "Si", "Si", "Si", "Si", "Si", "Si", "Si", "Si", "Si", "Si", "Si", "Si", "Si", "Si", "Si", "Si", "Si", "Si", "Si", "Si", "Si", "Si", "Si", "Si", "Si", "Si", "Si", "Si", "Si", "Si", "Si", "Si", "Si", "Si", "Si", "Si", "Si", "Si", "Si", "Si", "Si", "Si", "Si", "Si", "Si", "Si", "Si", "Si", "Si", "Si", "Si", "Si", "Si", "Si", "Si", "Si", "Si", "Si", "Si", "Si", "Si", "Si", "Si", "Si", "Si", "Si", "Si", "Si", "Si", "Si", "Si", "Si", "Si", "Si", "Si", "Si", "Si", "Si", "Si", "Si", "Si", "Si", "Si", "Si", "Rh", "Rh", "Si", "Rh", "Rh", "Rh", "Rh", "Rh", "Rh", "Rh", "Rh", "Rh", "Rh", "Ga", "Ga", "Ga", "Ga", "Ga", "Ga", "Ga", "Ga", "Ga", "Ga", "Ga", "Ga", "Rh", "Rh", "Rh", "Rh", "Rh", "Rh", "Rh", "Rh", "Rh", "Rh", "Rh", "Rh", "Ga", "Ga", "Ga", "Ga", "Ga", "Ga", "Ga", "Ga", "Ga", "Ga", "Ga", "Ga", "Rh", "Rh", "Rh", "Rh", "Rh", "Rh", "Rh", "Rh", "Rh", "Rh", "Rh", "Rh", "Ga", "Ga", "Ga", "Ga", "Ga", "Ga", "Ga", "Ga", "Ga", "Ga", "Ga", "Ga"], "cartesian_positions_angstrom": [[-3.516, -1.417, -16.462], [-5.475, 2.229, -16.471], [-6.442, -0.512, -16.388], [-2.611, 1.331, -16.397], [-8.38, -5.933, -16.371], [-9.359, 0.405, -16.347], [-10.32, -2.286, -16.376], [-11.258, -5.016, -16.314], [-8.32, 3.108, -16.34], [-7.434, -3.212, -16.309], [-4.524, -4.109, -16.267], [-5.504, -6.821, -16.281], [-4.536, 0.353, -14.924], [-1.625, -0.576, -14.876], [-7.341, 1.304, -14.85], [-9.389, -4.051, -14.838], [-8.433, -1.427, -14.797], [-2.555, -3.134, -14.776], [-4.504, -8.57, -14.763], [-5.392, -2.277, -14.764], [-7.531, -7.78, -14.76], [-3.574, -5.966, -14.716], [-6.372, 3.92, -14.701], [-6.461, -4.986, -14.711], [-2.553, 1.171, -13.458], [-6.51, -0.53, -13.341], [-8.465, -5.827, -13.337], [-9.298, 0.375, -13.217], [-11.23, -4.961, -13.259], [-4.335, -4.008, -13.191], [-8.261, 3.051, -13.168], [-7.452, -3.178, -13.193], [-5.744, -6.826, -13.116], [-2.938, -7.622, -12.719], [-4.713, 0.947, -12.464], [-1.873, -0.656, -12.123], [-7.296, 1.21, -12.02], [-4.139, -1.229, -11.914], [-9.323, -4.01, -11.932], [-8.396, -1.378, -11.807], [-2.53, -3.133, -11.831], [-4.959, -8.684, -11.818], [-4.015, -5.853, -11.755], [-5.674, 2.886, -11.675], [-5.766, -2.863, -11.597], [-7.467, -6.81, -11.468], [-7.363, 4.462, -11.382], [-3.886, -0.06, -9.831], [-5.726, 1.465, -9.77], [-7.811, -0.078, -9.794], [-5.734, -9.506, -9.665], [-1.984, -4.011, -9.662], [-9.502, -4.248, -9.576], [-3.915, -5.315, -9.503], [-5.835, -3.975, -9.507], [-7.562, -5.548, -9.472], [-11.537, -5.408, -9.338], [-3.836, -1.291, -7.779], [-5.781, 2.662, -7.711], [-7.697, -1.278, -7.718], [-9.569, -2.701, -7.774], [-5.753, -8.197, -7.7], [-1.953, -2.702, -7.703], [-3.844, -6.831, -7.717], [-5.778, -2.613, -7.64], [-7.672, -6.886, -7.602], [-7.687, 4.006, -7.57], [-5.768, -4.069, -5.776], [-5.763, 1.341, -5.769], [-1.948, -4.07, -5.78], [-5.754, -9.535, -5.768], [-9.602, -4.054, -5.806], [-3.833, -0.006, -5.792], [-7.694, -5.435, -5.756], [0.022, 0.011, -5.734], [-3.849, -5.454, -5.786], [-7.713, 0.025, -5.767], [-3.846, -1.36, -3.846], [-7.693, -6.8, -3.846], [-7.693, 4.08, -3.846], [-3.846, -6.8, -3.846], [-7.693, -1.36, -3.846], [-5.77, -8.159, -3.846], [-5.77, -2.72, -3.846], [-9.616, -2.72, -3.846], [-1.923, -2.72, -3.846], [-5.77, 2.72, -3.846], [-5.77, -9.519, -1.923], [-5.77, -4.08, -1.923], [-9.616, -4.08, -1.923], [-1.923, -4.08, -1.923], [-5.77, 1.36, -1.923], [-3.846, -5.44, -1.923], [-3.846, 0.0, -1.923], [-7.693, 0.0, -1.923], [0.0, 0.0, -1.923], [-7.693, -5.44, -1.923], [-3.846, -6.8, 0.0], [-3.846, -1.36, 0.0], [-7.693, -1.36, 0.0], [-7.693, 4.08, 0.0], [-7.693, -6.8, 0.0], [-1.923, -2.72, 0.0], [-5.77, -8.159, 0.0], [-5.77, 2.72, 0.0], [-9.616, -2.72, 0.0], [-5.77, -2.72, 0.0], [-1.923, -4.08, 1.923], [-5.77, -9.519, 1.923], [-5.77, 1.36, 1.923], [-9.616, -4.08, 1.923], [-5.77, -4.08, 1.923], [0.0, 0.0, 1.923], [-3.846, -5.44, 1.923], [-7.693, -5.44, 1.923], [-7.693, 0.0, 1.923], [-3.846, 0.0, 1.923], [-7.693, 4.08, 3.846], [-3.846, -6.8, 3.846], [-7.693, -6.8, 3.846], [-7.693, -1.36, 3.846], [-3.846, -1.36, 3.846], [-9.616, -2.72, 3.846], [-1.923, -2.72, 3.846], [-5.77, -2.72, 3.846], [-5.77, 2.72, 3.846], [-5.77, -8.159, 3.846], [-9.622, -4.09, 5.786], [-1.91, -4.058, 5.793], [-5.75, -4.099, 5.769], [-5.774, 1.365, 5.76], [-5.805, -9.524, 5.748], [-7.692, -0.007, 5.761], [-0.025, 0.017, 5.77], [-3.864, -0.025, 5.794], [-7.694, -5.431, 5.786], [-3.816, -5.436, 5.748], [-7.672, -1.476, 7.602], [-5.799, 2.832, 7.601], [-3.821, -6.873, 7.596], [-5.806, -8.09, 7.597], [-3.87, -1.389, 7.745], [-1.907, -2.696, 7.745], [-7.72, 4.164, 7.736], [-5.751, -2.808, 7.736], [-7.711, -6.715, 7.766], [-9.607, -2.807, 7.767], [-5.856, 1.44, 9.435], [-7.616, -0.084, 9.436], [-3.858, -5.565, 9.498], [-5.771, -9.402, 9.498], [-3.88, 0.176, 9.512], [-1.902, -4.264, 9.51], [-3.895, -10.813, 9.702], [-5.734, -4.151, 9.702], [-9.6, -3.946, 9.89], [-7.72, -5.581, 9.892], [-5.905, 2.62, 11.46], [-7.569, -1.259, 11.462], [-3.485, -6.619, 11.559], [-6.152, -8.361, 11.563], [-3.944, -0.196, 11.811], [-1.839, -3.899, 11.809], [-5.044, -3.195, 11.798], [-0.74, -0.895, 11.795], [-7.972, -6.924, 11.939], [-9.346, -2.6, 11.931], [-8.658, -4.762, 12.194], [-2.894, -2.049, 12.877], [-7.729, 2.58, 12.985], [-5.75, -1.229, 12.994], [-2.03, 0.661, 13.141], [-3.751, -4.76, 13.134], [-8.644, -0.175, 13.258], [-4.834, 1.525, 13.252], [-4.82, -7.485, 13.273], [-6.77, -3.892, 13.311], [-10.544, -5.646, 13.302], [-2.8, -6.678, 14.646], [-6.837, -8.293, 14.651], [-5.835, -5.703, 14.661], [-3.794, -9.273, 14.651], [-5.692, 3.456, 14.659], [-7.794, -2.115, 14.652], [-6.739, 0.676, 14.631], [-4.808, -2.965, 14.708], [-0.977, -1.129, 14.708], [-3.846, -0.263, 14.726], [-1.941, -3.826, 14.726], [-8.664, -4.768, 14.799], [-7.712, 2.494, 16.21], [-5.768, -1.144, 16.211], [-4.82, -7.49, 16.218], [-2.898, -2.045, 16.22], [-3.829, -4.774, 16.231], [-1.957, 0.68, 16.234], [-8.634, -0.25, 16.253], [-4.849, 1.595, 16.262], [-6.735, -3.872, 16.294], [-10.592, -5.668, 16.304], [-7.708, -6.592, 16.379], [-9.632, -2.945, 16.358], [-3.874, -9.296, 17.783], [-8.668, -4.771, 17.844], [-5.759, -5.69, 17.775], [-0.98, -1.134, 17.772], [-5.794, 3.397, 17.812], [-6.742, -8.396, 17.796], [-1.929, -3.855, 17.764], [-6.742, 0.678, 17.762], [-3.864, -0.227, 17.776], [-2.906, -6.58, 17.784], [-7.69, -2.055, 17.787], [-4.805, -2.961, 17.765], [-10.607, -5.677, 19.36], [-7.713, -6.584, 19.422], [-4.826, -7.491, 19.311], [-7.713, 2.492, 19.324], [-4.836, 1.585, 19.337], [-1.957, 0.673, 19.299], [-8.661, -0.228, 19.266], [-5.765, -1.14, 19.311], [-2.896, -2.048, 19.316], [-9.634, -2.959, 19.371], [-6.714, -3.873, 19.294], [-3.843, -4.771, 19.306], [-3.877, -9.303, 20.871], [-8.667, -4.782, 20.891], [-5.749, -5.693, 20.859], [-0.99, -1.135, 20.87], [-5.784, 3.396, 20.918], [-6.765, -8.397, 20.889], [-1.94, -3.842, 20.864], [-6.732, 0.682, 20.852], [-3.86, -0.232, 20.884], [-2.903, -6.588, 20.851], [-7.69, -2.056, 20.819], [-4.784, -2.954, 20.854]]}}, {"contact_face": "(100)", "contact_strains_percent": [4.6, -1.4], "area_angstrom2": 83.7, "formula": "Ga36Rh48Si105", "electron_barrier_eV": 0.68, "hole_barrier_eV": 0.44, "interface_energy_J_per_m2": 0.18, "k_mesh": [4, 2, 1], "largest_force_eV_per_angstrom": 0.07, "relaxation_settled": true, "thickest_mixed_layer_angstrom": 1.3, "contact_atoms": 84, "contact_atoms_over_3.6_angstrom_from_the_semiconductors": 46, "structure_from_the_learned_potential": {"lattice_angstrom": [[3.846, 5.44, 0.0], [-11.539, 5.44, 0.0], [-6.183, 1.356, 38.643]], "species": ["Rh", "Rh", "Rh", "Rh", "Rh", "Rh", "Rh", "Rh", "Rh", "Ga", "Ga", "Ga", "Ga", "Ga", "Ga", "Ga", "Ga", "Ga", "Rh", "Rh", "Rh", "Rh", "Rh", "Rh", "Rh", "Rh", "Rh", "Si", "Si", "Si", "Si", "Si", "Si", "Si", "Rh", "Si", "Si", "Si", "Si", "Si", "Si", "Si", "Si", "Si", "Si", "Si", "Si", "Si", "Si", "Si", "Si", "Si", "Si", "Si", "Si", "Si", "Si", "Si", "Si", "Si", "Si", "Si", "Si", "Si", "Si", "Si", "Si", "Si", "Si", "Si", "Si", "Si", "Si", "Si", "Si", "Si", "Si", "Si", "Si", "Si", "Si", "Si", "Si", "Si", "Si", "Si", "Si", "Si", "Si", "Si", "Si", "Si", "Si", "Si", "Si", "Si", "Si", "Si", "Si", "Si", "Si", "Si", "Si", "Si", "Si", "Si", "Si", "Si", "Si", "Si", "Si", "Si", "Si", "Si", "Si", "Si", "Si", "Si", "Si", "Si", "Si", "Si", "Si", "Si", "Si", "Rh", "Si", "Rh", "Rh", "Rh", "Si", "Si", "Si", "Si", "Si", "Si", "Si", "Rh", "Rh", "Rh", "Rh", "Rh", "Rh", "Rh", "Ga", "Ga", "Ga", "Ga", "Ga", "Ga", "Ga", "Ga", "Ga", "Rh", "Rh", "Rh", "Rh", "Rh", "Rh", "Rh", "Rh", "Rh", "Ga", "Ga", "Ga", "Ga", "Ga", "Ga", "Ga", "Ga", "Ga", "Rh", "Rh", "Rh", "Rh", "Rh", "Rh", "Rh", "Rh", "Rh", "Ga", "Ga", "Ga", "Ga", "Ga", "Ga", "Ga", "Ga", "Ga"], "cartesian_positions_angstrom": [[-1.739, 6.5, -16.522], [1.247, 5.947, -16.48], [-2.168, 3.465, -16.478], [0.829, 2.98, -16.408], [-11.171, 5.405, -16.346], [-4.744, 7.08, -16.347], [-5.21, 4.032, -16.431], [-8.233, 4.697, -16.227], [-7.668, 7.811, -16.22], [-3.329, 5.126, -15.082], [-0.472, 4.754, -14.996], [-0.913, 1.823, -14.97], [-6.42, 5.789, -14.909], [-9.536, 6.751, -14.896], [-3.912, 2.362, -14.994], [2.486, 4.262, -14.821], [-3.094, 8.244, -14.828], [-5.892, 8.805, -14.518], [1.181, 6.152, -13.492], [-1.602, 6.53, -13.476], [-4.365, 6.366, -13.371], [-8.521, 5.251, -13.243], [0.662, 3.104, -13.299], [-11.344, 5.681, -13.268], [-8.001, 8.183, -13.124], [-2.071, 3.677, -13.123], [-5.91, 3.995, -12.817], [-6.544, 6.332, -12.447], [-3.984, 2.388, -12.216], [-0.287, 4.87, -12.027], [-1.109, 1.809, -11.993], [-9.678, 7.013, -11.932], [-3.818, 4.702, -11.795], [-3.027, 7.534, -11.728], [-5.522, 8.246, -11.662], [-7.308, 9.674, -11.446], [-7.684, 4.34, -11.232], [-0.042, 5.575, -9.78], [-1.816, 1.336, -9.737], [-5.676, 7.019, -9.658], [-2.034, 6.861, -9.641], [-9.63, 6.695, -9.586], [-3.888, 5.444, -9.557], [-7.697, 10.768, -9.437], [-7.559, 5.621, -9.346], [-0.009, 4.155, -7.826], [-1.887, 2.73, -7.805], [1.878, 2.74, -7.748], [-1.948, 8.166, -7.686], [-3.849, 4.027, -7.715], [-5.711, 8.2, -7.636], [-7.657, 4.13, -7.571], [-7.691, 9.44, -7.573], [-5.732, 6.795, -5.755], [-1.918, 6.785, -5.776], [-9.645, 6.822, -5.791], [-1.921, 1.386, -5.819], [-7.691, 5.498, -5.704], [-3.829, 5.407, -5.785], [-11.556, 5.449, -5.739], [0.009, 5.436, -5.814], [-7.693, 4.08, -3.846], [-3.846, 4.08, -3.846], [-7.693, 9.519, -3.846], [0.0, 4.08, -3.846], [-5.77, 8.159, -3.846], [-5.77, 2.72, -3.846], [-9.616, 8.159, -3.846], [-1.923, 2.72, -3.846], [-5.77, 6.8, -1.923], [-1.923, 6.8, -1.923], [-9.616, 6.8, -1.923], [-1.923, 1.36, -1.923], [-7.693, 5.44, -1.923], [-3.846, 5.44, -1.923], [-11.539, 5.44, -1.923], [0.0, 5.44, -1.923], [-7.693, 4.08, 0.0], [-3.846, 4.08, 0.0], [-7.693, 9.519, 0.0], [0.0, 4.08, 0.0], [-5.77, 8.159, 0.0], [-5.77, 2.72, 0.0], [-9.616, 8.159, 0.0], [-1.923, 2.72, 0.0], [-5.77, 6.8, 1.923], [-1.923, 6.8, 1.923], [-9.616, 6.8, 1.923], [-1.923, 1.36, 1.923], [-7.693, 5.44, 1.923], [-3.846, 5.44, 1.923], [-11.539, 5.44, 1.923], [0.0, 5.44, 1.923], [-7.693, 4.08, 3.846], [-3.846, 4.08, 3.846], [-7.693, 9.519, 3.846], [0.0, 4.08, 3.846], [-5.77, 8.159, 3.846], [-5.77, 2.72, 3.846], [-9.616, 8.159, 3.846], [-1.923, 2.72, 3.846], [-5.746, 6.763, 5.727], [-1.882, 6.839, 5.79], [-9.672, 6.755, 5.759], [-1.947, 1.372, 5.784], [-7.706, 5.452, 5.771], [-3.792, 5.453, 5.789], [-11.6, 5.409, 5.752], [-0.003, 5.434, 5.796], [-7.768, 9.304, 7.531], [-5.749, 8.14, 7.604], [-5.708, 2.84, 7.679], [-1.914, 2.75, 7.719], [-7.697, 4.11, 7.698], [1.808, 2.597, 7.725], [-3.771, 4.177, 7.789], [-0.004, 4.135, 7.808], [3.587, 5.088, 9.43], [-5.732, 6.852, 9.522], [-3.71, 5.7, 9.636], [-1.728, 1.434, 9.699], [-10.266, 6.849, 9.731], [-1.887, 7.227, 9.767], [-0.032, 5.578, 9.756], [-7.386, 5.139, 9.819], [-0.305, 3.111, 10.794], [-5.363, 8.276, 11.37], [-6.89, 3.454, 11.422], [1.778, 4.97, 11.364], [-8.997, 5.653, 11.482], [-7.273, 9.718, 11.521], [-9.655, 7.915, 11.842], [-4.581, 2.667, 11.888], [-3.639, 5.429, 11.966], [-1.362, 1.607, 12.238], [-0.473, 5.048, 12.263], [-6.742, 5.634, 12.376], [-2.471, 3.577, 12.889], [-7.562, 7.804, 13.038], [-1.909, 6.587, 13.31], [-4.829, 6.999, 13.279], [-11.464, 5.518, 13.429], [0.357, 3.105, 13.507], [-5.214, 4.184, 13.58], [-9.48, 6.574, 14.487], [-6.124, 9.107, 14.648], [-3.309, 8.528, 14.654], [2.285, 4.193, 14.728], [-3.944, 2.332, 14.781], [-0.657, 4.949, 14.904], [-1.19, 1.774, 14.921], [-6.608, 6.037, 14.915], [-3.563, 5.425, 14.948], [-7.973, 7.82, 16.159], [-2.368, 3.631, 16.358], [-8.394, 4.845, 16.245], [-4.904, 7.331, 16.292], [0.585, 3.099, 16.35], [-1.909, 6.675, 16.366], [-11.376, 5.43, 16.296], [1.022, 6.114, 16.437], [-5.358, 4.265, 16.406], [2.322, 4.24, 17.773], [-9.672, 6.674, 17.701], [-6.256, 9.081, 17.71], [-0.667, 4.847, 17.874], [-1.074, 1.824, 17.849], [-3.63, 5.478, 17.831], [-4.073, 2.468, 17.866], [-6.647, 6.073, 17.753], [-3.209, 8.5, 17.79], [0.602, 3.032, 19.313], [-11.362, 5.44, 19.245], [-7.953, 7.864, 19.171], [-2.361, 3.654, 19.389], [1.042, 6.075, 19.397], [-5.333, 4.269, 19.316], [-1.921, 6.673, 19.328], [-8.363, 4.868, 19.22], [-4.935, 7.294, 19.225], [2.28, 4.249, 20.776], [-9.673, 6.661, 20.706], [-6.231, 9.08, 20.662], [-0.661, 4.867, 20.88], [-1.13, 1.837, 20.852], [-3.611, 5.484, 20.81], [-4.043, 2.457, 20.867], [-6.648, 6.085, 20.688], [-3.199, 8.482, 20.723]]}, "structure_relaxed_in_r2scan": {"lattice_angstrom": [[3.846, 5.44, 0.0], [-11.539, 5.44, 0.0], [-6.254, 1.359, 38.732]], "species": ["Rh", "Rh", "Rh", "Rh", "Rh", "Rh", "Rh", "Rh", "Rh", "Ga", "Ga", "Ga", "Ga", "Ga", "Ga", "Ga", "Ga", "Ga", "Rh", "Rh", "Rh", "Rh", "Rh", "Rh", "Rh", "Rh", "Rh", "Si", "Si", "Si", "Si", "Si", "Si", "Si", "Rh", "Si", "Si", "Si", "Si", "Si", "Si", "Si", "Si", "Si", "Si", "Si", "Si", "Si", "Si", "Si", "Si", "Si", "Si", "Si", "Si", "Si", "Si", "Si", "Si", "Si", "Si", "Si", "Si", "Si", "Si", "Si", "Si", "Si", "Si", "Si", "Si", "Si", "Si", "Si", "Si", "Si", "Si", "Si", "Si", "Si", "Si", "Si", "Si", "Si", "Si", "Si", "Si", "Si", "Si", "Si", "Si", "Si", "Si", "Si", "Si", "Si", "Si", "Si", "Si", "Si", "Si", "Si", "Si", "Si", "Si", "Si", "Si", "Si", "Si", "Si", "Si", "Si", "Si", "Si", "Si", "Si", "Si", "Si", "Si", "Si", "Si", "Si", "Si", "Si", "Si", "Rh", "Si", "Rh", "Rh", "Rh", "Si", "Si", "Si", "Si", "Si", "Si", "Si", "Rh", "Rh", "Rh", "Rh", "Rh", "Rh", "Rh", "Ga", "Ga", "Ga", "Ga", "Ga", "Ga", "Ga", "Ga", "Ga", "Rh", "Rh", "Rh", "Rh", "Rh", "Rh", "Rh", "Rh", "Rh", "Ga", "Ga", "Ga", "Ga", "Ga", "Ga", "Ga", "Ga", "Ga", "Rh", "Rh", "Rh", "Rh", "Rh", "Rh", "Rh", "Rh", "Rh", "Ga", "Ga", "Ga", "Ga", "Ga", "Ga", "Ga", "Ga", "Ga"], "cartesian_positions_angstrom": [[-1.722, 6.453, -16.518], [1.243, 5.917, -16.501], [-2.162, 3.434, -16.527], [0.843, 2.965, -16.418], [-11.203, 5.441, -16.349], [-4.69, 7.024, -16.338], [-5.187, 3.988, -16.523], [-8.28, 4.752, -16.219], [-7.63, 7.837, -16.196], [-3.344, 5.059, -15.046], [-0.482, 4.718, -14.988], [-0.92, 1.827, -14.958], [-6.38, 5.696, -14.888], [-9.512, 6.736, -14.883], [-3.893, 2.33, -14.987], [2.505, 4.244, -14.813], [-3.019, 8.283, -14.831], [-5.8, 8.694, -14.45], [1.191, 6.088, -13.507], [-1.589, 6.505, -13.477], [-4.366, 6.457, -13.436], [-8.504, 5.245, -13.224], [0.671, 3.061, -13.32], [-11.323, 5.683, -13.246], [-7.982, 8.205, -13.11], [-2.069, 3.635, -13.156], [-5.919, 4.065, -12.733], [-6.532, 6.346, -12.423], [-4.005, 2.406, -12.227], [-0.303, 4.842, -12.043], [-1.142, 1.778, -12.01], [-9.639, 7.013, -11.934], [-3.792, 4.741, -11.843], [-2.983, 7.544, -11.723], [-5.52, 8.263, -11.658], [-7.303, 9.677, -11.414], [-7.7, 4.354, -11.186], [-0.057, 5.549, -9.772], [-1.844, 1.34, -9.738], [-5.687, 7.016, -9.641], [-2.044, 6.842, -9.622], [-9.631, 6.71, -9.575], [-3.896, 5.441, -9.57], [-7.714, 10.782, -9.418], [-7.568, 5.631, -9.307], [-0.022, 4.143, -7.811], [-1.906, 2.723, -7.8], [1.871, 2.744, -7.73], [-1.948, 8.158, -7.679], [-3.86, 4.028, -7.719], [-5.713, 8.198, -7.635], [-7.657, 4.119, -7.546], [-7.693, 9.437, -7.561], [-5.731, 6.796, -5.755], [-1.922, 6.782, -5.774], [-9.648, 6.817, -5.789], [-1.929, 1.386, -5.818], [-7.689, 5.5, -5.697], [-3.833, 5.404, -5.789], [-11.562, 5.45, -5.736], [0.002, 5.432, -5.813], [-7.693, 4.08, -3.846], [-3.846, 4.08, -3.846], [-7.693, 9.519, -3.846], [0.0, 4.08, -3.846], [-5.77, 8.159, -3.846], [-5.77, 2.72, -3.846], [-9.616, 8.159, -3.846], [-1.923, 2.72, -3.846], [-5.77, 6.8, -1.923], [-1.923, 6.8, -1.923], [-9.616, 6.8, -1.923], [-1.923, 1.36, -1.923], [-7.693, 5.44, -1.923], [-3.846, 5.44, -1.923], [-11.539, 5.44, -1.923], [0.0, 5.44, -1.923], [-7.693, 4.08, 0.0], [-3.846, 4.08, 0.0], [-7.693, 9.519, 0.0], [0.0, 4.08, 0.0], [-5.77, 8.159, 0.0], [-5.77, 2.72, 0.0], [-9.616, 8.159, 0.0], [-1.923, 2.72, 0.0], [-5.77, 6.8, 1.923], [-1.923, 6.8, 1.923], [-9.616, 6.8, 1.923], [-1.923, 1.36, 1.923], [-7.693, 5.44, 1.923], [-3.846, 5.44, 1.923], [-11.539, 5.44, 1.923], [0.0, 5.44, 1.923], [-7.693, 4.08, 3.846], [-3.846, 4.08, 3.846], [-7.693, 9.519, 3.846], [0.0, 4.08, 3.846], [-5.77, 8.159, 3.846], [-5.77, 2.72, 3.846], [-9.616, 8.159, 3.846], [-1.923, 2.72, 3.846], [-5.724, 6.756, 5.731], [-1.871, 6.854, 5.786], [-9.605, 6.778, 5.777], [-1.902, 1.379, 5.768], [-7.669, 5.426, 5.784], [-3.769, 5.445, 5.8], [-11.538, 5.438, 5.757], [0.024, 5.488, 5.708], [-7.661, 9.429, 7.606], [-5.733, 8.118, 7.611], [-5.631, 2.804, 7.709], [-1.843, 2.74, 7.69], [-7.64, 4.038, 7.693], [1.896, 2.719, 7.682], [-3.714, 4.179, 7.808], [0.038, 4.159, 7.599], [3.927, 5.122, 9.612], [-5.818, 6.794, 9.526], [-3.72, 5.729, 9.665], [-1.282, 1.688, 9.727], [-10.286, 7.214, 9.753], [-1.668, 7.024, 9.703], [-0.077, 5.223, 9.69], [-7.508, 5.094, 9.787], [-0.123, 3.252, 11.1], [-5.578, 8.205, 11.382], [-7.169, 3.537, 11.556], [1.868, 5.275, 11.062], [-9.476, 5.373, 11.09], [-7.68, 9.416, 11.704], [-9.963, 7.378, 12.218], [-4.739, 2.665, 11.805], [-3.681, 5.445, 11.999], [-1.471, 1.698, 12.271], [-0.316, 5.162, 12.398], [-6.816, 5.622, 12.332], [-2.588, 3.608, 12.944], [-7.785, 7.534, 13.195], [-1.953, 6.618, 13.333], [-4.932, 6.981, 13.318], [-11.498, 5.539, 13.419], [0.157, 3.077, 13.785], [-5.284, 4.164, 13.558], [-9.658, 6.562, 14.759], [-6.217, 9.082, 14.586], [-3.396, 8.506, 14.641], [2.248, 4.096, 14.698], [-3.994, 2.374, 14.817], [-0.707, 5.012, 14.985], [-1.339, 1.635, 14.998], [-6.672, 5.938, 14.934], [-3.602, 5.374, 14.935], [-7.966, 7.755, 16.231], [-2.398, 3.679, 16.44], [-8.45, 4.743, 16.299], [-4.949, 7.234, 16.317], [0.539, 3.047, 16.514], [-2.01, 6.69, 16.408], [-11.461, 5.363, 16.313], [0.892, 6.171, 16.592], [-5.403, 4.218, 16.432], [2.25, 4.222, 17.837], [-9.72, 6.614, 17.746], [-6.314, 9.02, 17.746], [-0.723, 4.83, 17.973], [-1.133, 1.802, 17.94], [-3.688, 5.455, 17.871], [-4.141, 2.485, 17.93], [-6.702, 6.018, 17.783], [-3.283, 8.465, 17.823], [0.547, 3.008, 19.435], [-11.4, 5.384, 19.259], [-8.004, 7.792, 19.234], [-2.417, 3.65, 19.48], [0.986, 6.077, 19.513], [-5.393, 4.244, 19.377], [-1.987, 6.662, 19.394], [-8.405, 4.808, 19.266], [-4.995, 7.252, 19.273], [2.219, 4.227, 20.852], [-9.727, 6.628, 20.772], [-6.302, 9.04, 20.723], [-0.701, 4.843, 20.989], [-1.196, 1.839, 20.972], [-3.66, 5.462, 20.889], [-4.107, 2.454, 20.954], [-6.71, 6.055, 20.752], [-3.268, 8.46, 20.792]]}}], "notes_on_the_results": {"notes": ["the chemical potentials given are in the middle of the range that the two crystals allow; the search could add or remove atoms at those, as if from a reservoir, and the interface energy includes what that gained; had the two crystals been their only source, with pure elements left over, the same cells would give about 0.9 J/m², or less if those elements reacted in turn"]}, "run_times": ["structure search with the learned potential PET-MAD, 6 runs (92 to 238 atoms): 283 to 1,248 s each on 16 vCPUs (AMD EPYC, Intel Xeon).", "r²SCAN relaxation in our DFT code, 3 runs (185 to 238 atoms): 132 to 377 s each on 16 vCPUs (AMD EPYC, Intel Xeon).", "r²SCAN single point in our DFT code (185 atoms): 1,204 s on 16 vCPUs (AMD EPYC).", "r²SCAN single point in our DFT code (238 atoms): 104 s on 60 vCPUs (AMD EPYC).", "r²SCAN single point in our DFT code (189 atoms): 235 s on 16 vCPUs (Intel Xeon)."]}